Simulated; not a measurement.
{"formula": "LaPt3Al2", "space_group": "P6/mmm", "property": "surface energy and work function", "of": {"face": "(1 1 -2 1)", "terminations": ["LaPt2Al2, with Pt at 1.15 Å beneath it as cut", "Pt, with LaPt2Al2 at 1.15 Å beneath it as cut"]}, "method": {"name": "r²SCAN on a slab", "program": "dft", "known_error": "In our r²SCAN tests, work functions were 0.2 eV too low on average and up to 0.7 (37 faces of 16 crystals), and five elements' mean surface energies within 21% of measurement; compounds' are untested."}, "notes": ["The surface stress is rough: in our test on one face of a metal, it went from 0.8 to 1.9 N/m with the mesh and the thickness.", "The slab's two sides differ, so its energy and stress are their means, and any pair of numbers is in the order of the terminations.", "The slab is bare and stoichiometric. A learned potential (PET-OMat) chose its cut and starting positions, from which r²SCAN relaxed it, with its middle held. A reconstruction may have been missed, and no other thickness was tried.", "The values leave out spin–orbit coupling."], "values": {"mean_surface_energy_J_per_m2": 1.42, "work_function_eV": [3.84, 4.08], "mean_tensile_surface_stress_averaged_over_directions_N_per_m": 1.8, "outer_atoms_move_out_from_slab_middle_A": [{"Al": 0.15, "Pt": -0.16, "La": 0.05}, {"Pt": -0.55}]}, "structure": {"cell": {"a": 5.642, "c": 3.949}, "sites": [["La", "1a", 0, 0, 0], ["Pt", "3g", 0.5, 0, 0.5], ["Al", "2c", "1/3", "2/3", 0]], "relaxed_in": "r²SCAN", "starting_structure": "a calculated one from the Materials Project", "slab": {"atoms": 30, "thickness_A": 11.5, "surface_cell": {"a": 6.89, "b": 6.89, "gamma": 90.4}}}, "ground_state": {"method": "r²SCAN", "program": "dft", "energy_above_hull_meV_per_atom": 0, "magnetic_order": "none"}, "notes_on_the_results": {"notes": ["The cut breaks 16.9 La–Pt (3.44 Å), 12.7 Pt–Al (2.56 Å), 8.4 La–Al (3.26 Å), 8.4 Pt–Pt (2.82 Å) and 2.1 La–La (3.95 Å) bonds per nm², for the two new faces together.", "Another cut of this face gives 1.41 J/m²."]}, "run_times": {"this_property": ["The learned potential PET-OMat, first guess at the structure, which DFT may not use (6 atoms): 8 s on 4 vCPUs (AMD EPYC).", "The learned potential PET-OMat, screening and relaxations of candidate slabs, 4 runs (at most 112 atoms): from 38 s (1 face) to 2.5 min (11 faces) on 16 vCPUs, summing to 5.0 min.", "r²SCAN relaxation in a fixed cell, 5 runs (cell with vacuum): from 19 s (18 atoms, 70 k-points, 5 steps) to 1.7 min (36 atoms, 35 k-points, 7 steps) on 16 vCPUs, summing to 3.8 min.", "r²SCAN single point, 7 runs: from 20 s (12 atoms, 980 k-points) to 71 s (30 atoms, 64 k-points, cell with vacuum) on 16 vCPUs, summing to 5.0 min.", "r²SCAN single point, 3 runs (6 atoms): from 19 s (1,700 k-points) to 98 s (1,856 k-points) on 4 vCPUs (Intel Xeon), summing to 3.0 min.", "r²SCAN relaxation in a fixed cell (60 atoms, 18 k-points, cell with vacuum, 5 steps): 1.8 min on 16 vCPUs (AMD EPYC).", "r²SCAN single point, 2 runs: 72 s (12 atoms, 928 k-points) and 3.0 min (60 atoms, 32 k-points, cell with vacuum) on 16 vCPUs.", "Together these used 5.5 vCPU-hours.", "These runs were for 6 cuts of its faces together."]}}